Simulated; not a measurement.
{"formula": "Rb2SrAs2O6", "space_group": "C2/m", "property": "spin–orbit splittings at the band edges", "method": {"name": "r²SCAN with spin–orbit coupling", "program": "dft", "known_error": "In our tests on 11 semiconductors with no atom heavier than tellurium, r²SCAN's split-off energies were typically 5% under the measured ones (in Carrier and Wei, arXiv:cond-mat/0403409), while its gaps are usually too narrow, and its spin splittings have had only one test against measurement (Sakano et al., arXiv:1205.3005)."}, "notes": ["The bands, and so the gap, were made self-consistent with spin–orbit coupling, with no atom moved.", "The crystal has an inversion, which with time reversal keeps every level twofold, so no band's spins are split.", "Coordinates of k are in the reciprocal axes of the conventional cell.", "The remaining notes are on the crystal's structure and ground state.", "The gap in r²SCAN is typically 20 to 30% too narrow, by our tests."], "values": {"r²SCAN_gap_without_the_coupling_eV": 4.19, "r²SCAN_gap_with_the_coupling_eV": 4.19, "valence_top_at": "zone-boundary point k = (0, 0, 0.5)", "conduction_bottom_at": "zone-boundary point k = (0, 0, 0.5)", "valence_spin_splitting_meV": 0, "valence_spin_splitting_coefficient_α_eV_Å": 0, "conduction_spin_splitting_meV": 0, "conduction_spin_splitting_coefficient_α_eV_Å": 0}, "structure": {"cell": {"a": 10.728, "b": 6.183, "c": 7.289, "beta": 122.83}, "sites": [["Rb", "4i", 0.2117, 0, 0.6948], ["Sr", "2a", 0, 0, 0], ["As", "4i", 0.4582, 0, 0.3079], ["O", "4i", 0.2716, 0, 0.1584], ["O", "8j", 0.0295, 0.2737, 0.27]], "relaxed_in": "r²SCAN", "starting_structure": "a calculated one from the Alexandria database"}, "ground_state": {"method": "r²SCAN", "program": "dft", "energy_above_hull_meV_per_atom": 35, "magnetic_order": "none"}, "notes_on_the_results": {"notes": ["Without the coupling, neither edge is a threefold level that lies clear of the other bands, so no split-off energy is given."]}, "run_times": {"this_property": ["r²SCAN+SOC single point with band energies (11 atoms, 48 k-points, with a search for the band edges over many further k-points): 16 s on 16 vCPUs (Intel Xeon)."]}}